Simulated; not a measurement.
{"formula": "K2Mo2O5(C2O4)2·2H2O", "space_group": "P2_1/c", "property": "band gap", "method": {"name": "HSE06, without phonons or spin–orbit coupling, but for the values that name the coupling", "program": "dft"}, "notes": ["HSE06's band edges were sought on its k-mesh, at points where the ground state's bands lie at or near their edges, and where its own levels pointed to a narrower gap. So a place that symmetry doesn't fix is usually taken from those bands, and is only rough.", "Coordinates of k are in the reciprocal axes of the conventional cell."], "values": {"band_gap_eV": 4.16, "gap_type": "direct", "valence_top_at": "near k = (0, 0.17, 0)", "conduction_bottom_at": "near k = (0, 0.17, 0)", "least_direct_gap_eV": 4.16, "band_gap_with_spin_orbit_eV": 4.15}, "structure": {"cell": {"a": 7.388, "b": 14.159, "c": 6.459, "beta": 93.45}, "sites": [["K", "4e", 0.1889, 0.1365, 0.3526], ["Mo", "4e", 0.1029, 0.6083, 0.6274], ["H", "4e", 0.2606, 0.68, 0.2641], ["H", "4e", 0.2799, 0.5664, 0.2543], ["C", "4e", 0.4694, 0.6779, 0.7653], ["C", "4e", 0.4927, 0.5694, 0.754], ["O", "2a", 0, 0, 0], ["O", "4e", 0.0401, 0.198, 0.9515], ["O", "4e", 0.0621, 0.5878, 0.8794], ["O", "4e", 0.213, 0.6199, 0.3129], ["O", "4e", 0.3096, 0.7061, 0.6948], ["O", "4e", 0.3547, 0.5263, 0.6722], ["O", "4e", 0.3641, 0.0341, 0.6758], ["O", "4e", 0.4108, 0.2298, 0.6647]], "relaxed_in": "r²SCAN+U+rVV10 (U = 2.7 eV on Mo)", "starting_structure": "a measured one from the Crystallography Open Database"}, "ground_state": {"method": "r²SCAN+U+rVV10", "program": "dft", "energy_above_hull_meV_per_atom": 94, "band_gap_eV": 3.11, "magnetic_order": "none"}, "notes_on_the_results": {"notes": ["The gap with spin–orbit coupling is HSE06's, less the 0.01 eV that the coupling takes from the gap in r²SCAN on this structure."], "on_the_method": {"known_error": "In our tests on 35 oxides of early transition metals to which it gave over 4 eV, HSE06's gap was always wider than the measured one, mostly an edge of absorption, by 1.0 eV on average."}}, "run_times": {"this_property": ["HSE06 single point with band energies (54 atoms, 8 k-points, bands at 6 k-points): 39 s on 32 vCPUs (AMD EPYC).", "r²SCAN single point, 2 runs (54 atoms): 14 s (18 k-points) and 23 s (60 k-points) on 16 vCPUs (AMD EPYC).", "r²SCAN single point with band energies, 3 runs (54 atoms, 18 k-points): from 15 s (bands at 9 k-points) to 26 s (bands at 47 k-points) on 16 vCPUs (AMD EPYC), summing to 58 s.", "r²SCAN+SOC single point with band energies (54 atoms, 18 k-points, with a search for the band edges over many further k-points): 52 s on 16 vCPUs (AMD EPYC).", "Together these used 60 vCPU-minutes.", "Of these, the runs added for a hybrid functional (methods run: HSE06) used 21 vCPU-minutes.", "Of these, the runs added for a study of the band edges with spin–orbit coupling (methods run: r²SCAN, r²SCAN+SOC) used 39 vCPU-minutes.", "A calculation may also rest on runs that weren't added for it."]}}